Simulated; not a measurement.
{"formula": "La2Hf2O7", "space_group": "Fd-3m", "property": "a first look at the phonon spectrum and its stability", "method": {"name": "harmonic phonons in a learned potential, starting from the crystal as relaxed in r²SCAN", "program": "the learned potential PET-OMat", "settings": {"potential": "PET-OMat"}, "run_in": "PET-OMat", "by_quantity": ["standard entropy: PET-OMat, harmonic, on a structure that the potential relaxed and DFT didn't, at 298 K", "heat capacity: PET-OMat, harmonic, at constant volume, on a structure that the potential relaxed and DFT didn't, at 298 K", "highest phonon at Γ without LO–TO splitting: PET-OMat, harmonic, on a structure that the potential relaxed and DFT didn't"], "in_general": "The potential, and not DFT, relaxes the crystal. Force constants come from moving each atom in a supercell. A potential has no electric fields or spins, so the LO–TO splitting is missing. In PET-MAD, 14 of 217 non-magnetic crystals known at room temperature have imaginary modes, and nine in ten of the stable ones' entropies lie within 8% of measured ones (CRC Handbook; Robie and Hemingway, 1995). The potential gives the forces, and no DFT is run. Our own scripts relax the crystal, and find the force constants and frequencies at the calculated wavevectors. phonopy interpolates, and the scripts sum over its modes."}, "notes": ["Dispersion: every mode's frequency in cm⁻¹ along three lines from Γ, in the reciprocal axes of the conventional cell, up to the wave that doubles the primitive cell. A point with * is interpolated."], "values": {"has_no_imaginary_phonon_by_a_learned_potential": true, "lowest_optical_phonon_at_Γ_(negative_if_imaginary)_by_a_learned_potential_in_cm⁻¹": 40, "highest_phonon_at_Γ_without_the_LO_shift_by_a_learned_potential_in_cm⁻¹": 735, "lowest_phonon_among_the_waves_that_double_the_cell_(negative_if_imaginary)_by_a_learned_potential_in_cm⁻¹": 42, "most_imaginary_phonon_(negative_or_0_if_there_is_none)_by_a_learned_potential_in_cm⁻¹": 0, "top_of_the_phonon_spectrum_by_a_learned_potential_in_cm⁻¹": 736, "mean_phonon_frequency_by_a_learned_potential_in_cm⁻¹": 296, "ratio_of_the_lowest_phonon_gap's_upper_edge_to_its_lower_(1_if_there_is_no_gap)_by_a_learned_potential": 1.12, "zero-point_energy_by_a_learned_potential_in_meV_per_atom": 55.0, "vibrational_entropy_at_298_K_by_a_learned_potential_in_J/(K·mol_of_atoms)": 24.2, "harmonic_heat_capacity_at_298_K_by_a_learned_potential_in_J/(K·mol_of_atoms)": 20.5}, "structure": {"origin_choice": 2, "cell": {"a": 10.773}, "sites": [["La", "16c", 0, 0, 0], ["Hf", "16d", 0.5, 0.5, 0.5], ["O", "8a", 0.125, 0.125, 0.125], ["O", "48f", 0.42, 0.125, 0.125]], "relaxed_in": "r²SCAN", "starting_structure": "a calculated one from the Materials Project"}, "notes_on_the_results": {"notes": ["Harmonic phonons in the learned potential PET-OMat, which learned PBE, from moving each atom in a supercell at least 15 Å across. The potential itself relaxed the crystal, to 14.33 Å³ per atom, and every value here is for that structure, which DFT didn't relax. The potential has no electric fields, so a polar insulator's LO–TO splitting is missing, and the top of its spectrum may be too low.", "Stability: no mode is imaginary at the wavevectors that were calculated, and the interpolation finds none between them, though it can miss a weak instability to a uniform strain.", "At Γ the optical modes are at 40 (×3), 80 (×3), 85 (×2), 100 (×3), 120 (×2), 128 (×3), 159 (×3), 199, 227 (×3), 235 (×3), 255, 263 (×3), 276 (×3), 290 (×3), 302 (×2), 307 (×2), 343 (×3), 348, 378 (×3), 475, 479 (×3), 498 (×3), 546 (×3), 558 (×3) and 735 (×3) cm⁻¹. The whole spectrum's top is 736 cm⁻¹.", "On the zone's boundary, where a wave doubles the cell, the lowest mode at each point is 42 cm⁻¹ at L and 53 cm⁻¹ at X. The softest has 100% of its kinetic energy on La, and moves the atoms mostly across the wavevector. La moves furthest.", "Branches, with each element's share of their kinetic energy: 50 from 0 to 402 cm⁻¹ (53% O, 24% La, 24% Hf); 16 from 449 to 736 cm⁻¹ (98% O). The gap between them is 47 cm⁻¹ wide, and the frequency of its upper edge is 1.12 times that of its lower edge.", "The mean frequency is 296 cm⁻¹. By element it is 121 for La, 153 for Hf and 386 for O. At 298 K the root-mean-square displacement along one axis is 0.091 Å for La, 0.060 Å for Hf and 0.084 Å for O.", "The zero-point energy is 55.0 meV per atom, and the vibrational free energy, with it, is 19 meV per atom at 298 K, −84 at 600 K and −276 at 1000 K. At 298 K the entropy is 24.2 and the heat capacity at constant volume 20.5 J/(K·mol of atoms), which is 82% of 3R. These leave out anharmonicity, thermal expansion and any part of the electrons or spins.", "Along (ζ, 0, 0), ζ = 0: 0 (×3), 40 (×3), 80 (×3), 85 (×2), 100 (×3), 120 (×2), 128 (×3), 159 (×3), 199, 227 (×3), 235 (×3), 255, 263 (×3), 276 (×3), 290 (×3), 302 (×2), 307 (×2), 343 (×3), 348, 378 (×3), 475, 479 (×3), 498 (×3), 546 (×3), 558 (×3), 735 (×3); ζ = 1/2*: 47 (×2), 50 (×2), 53, 82, 84 (×2), 87, 99, 101, 110 (×2), 119, 127 (×2), 129, 135, 153 (×2), 155, 180, 190 (×2), 191, 214, 232, 233, 242 (×2), 260, 262, 280 (×2), 287 (×2), 294, 300 (×2), 302, 303, 307, 348 (×2), 355, 359, 372 (×2), 379, 380, 452, 463 (×2), 499 (×2), 511, 546, 554 (×2), 560, 562 (×2), 563, 729, 736 (×2); ζ = 1: 53 (×2), 68 (×2), 76 (×2), 77 (×2), 115 (×2), 121 (×2), 132 (×2), 135 (×2), 142 (×2), 143 (×2), 173 (×2), 180 (×2), 190 (×2), 219 (×2), 235 (×2), 238 (×2), 277 (×2), 293 (×2), 299 (×2), 300 (×2), 333 (×2), 343 (×2), 367 (×2), 372 (×2), 389 (×2), 454 (×2), 490 (×2), 503 (×2), 552 (×2), 558 (×2), 566 (×2), 681 (×2), 736 (×2).", "Along (ζ, ζ, 0), ζ = 0: as above; ζ = 1/2*: 46, 53, 53, 66, 70, 80, 83, 83, 97, 101, 110, 115, 118, 126, 128, 131, 141, 142, 151, 158, 164, 169, 173, 185, 193, 217, 221, 225, 236, 254, 255, 259, 263, 266, 279, 280, 288, 293, 316, 316, 321, 327, 348, 351, 354, 365, 372, 372, 380, 395, 456, 461, 476, 495, 496, 511, 546, 555, 557, 561, 562, 563, 619, 719, 735, 735; ζ = 1: 53 (×2), 68 (×2), 76 (×2), 77 (×2), 115 (×2), 121 (×2), 132 (×2), 135 (×2), 142 (×2), 143 (×2), 173 (×2), 180 (×2), 190 (×2), 219 (×2), 235 (×2), 238 (×2), 277 (×2), 293 (×2), 299 (×2), 300 (×2), 333 (×2), 343 (×2), 367 (×2), 372 (×2), 389 (×2), 454 (×2), 490 (×2), 503 (×2), 552 (×2), 558 (×2), 566 (×2), 681 (×2), 736 (×2).", "Along (ζ, ζ, ζ), ζ = 0: as above; ζ = 1/4*: 40 (×2), 40, 53 (×2), 80, 82 (×2), 88 (×2), 98, 101, 113 (×2), 128 (×2), 130 (×2), 148, 158 (×2), 171, 194, 194 (×2), 218, 231, 242, 248 (×2), 267 (×2), 277, 278 (×2), 279, 280 (×2), 301 (×2), 319 (×2), 341, 347 (×2), 355, 372, 374 (×2), 382, 453, 466 (×2), 499 (×2), 501, 546, 552 (×2), 557, 559, 561 (×2), 732, 735 (×2); ζ = 1/2: 42, 58 (×2), 64 (×2), 83 (×2), 89 (×2), 94, 115, 122 (×2), 127 (×2), 129, 150 (×2), 154 (×2), 157, 164, 181 (×2), 192, 207, 212, 229 (×2), 254, 260, 269 (×2), 273 (×2), 285, 289 (×2), 294 (×2), 343, 343 (×2), 354 (×2), 365 (×2), 370, 380, 402, 457 (×2), 495, 496, 497 (×2), 545, 558 (×2), 559, 562 (×2), 640, 707, 735 (×2)."]}, "run_times": {"this_calculation": ["The learned potential PET-OMat, relaxation, and finite-displacement phonons in a supercell (176 atoms, 132 displacements): 55 s on 4 vCPUs (AMD EPYC).", "phonopy, phonon spectrum and thermal properties from given force constants (22 atoms): 2 s on 4 vCPUs (AMD EPYC).", "phonopy, phonon dispersion from given force constants (22 atoms): 2 s on 4 vCPUs (AMD EPYC).", "Together these used 3.9 vCPU-minutes."]}}